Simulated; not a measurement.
{"formula": "CsCd4As3", "space_group": "P4/mmm", "property": "effective masses", "method": {"name": "r²SCAN+rVV10 without spin–orbit coupling or phonons, as the bare bands' conductivity masses, averaged over each edge's carriers at 300 K", "program": "The DFT code and BoltzTraP2 26.3.1", "known_error": "In our tests against HSE06 with spin–orbit coupling, r²SCAN's mean masses were 8% off for the electrons of 12 semiconductors and 13% off for the holes of nine, which were mostly too light."}, "notes": ["A carrier's mass is the harmonic mean over directions.", "The distance to the next band is the least at one k-point, among the states within 0.1 eV of the edge."], "caution": "The crystal's structure or ground state is in some doubt; see the notes after the results.", "values": {"electron_mass_mₑ": 0.16, "electron_masses_by_direction_mₑ": {"in the ab plane": 0.15, "along c": 0.21}, "electron_density_of_states_mass_mₑ": 0.16, "effective_density_of_conduction_states_at_300_K_per_cm3": 1.7e+18, "conduction_bottom_at": "Γ", "distance_to_the_next_conduction_band_eV": 0.01, "hole_mass_mₑ": 0.72, "hole_masses_by_direction_mₑ": {"in the ab plane": 0.82, "along c": 0.58}, "hole_density_of_states_mass_mₑ": 0.8, "effective_density_of_valence_states_at_300_K_per_cm3": 1.8e+19, "valence_top_at": "Γ", "distance_to_the_next_valence_band_eV": 0.0}, "structure": {"cell": {"a": 4.498, "c": 10.788}, "sites": [["Cs", "1a", 0, 0, 0], ["Cd", "4i", 0, 0.5, 0.3365], ["As", "1b", 0, 0, 0.5], ["As", "2h", 0.5, 0.5, 0.1981]], "relaxed_in": "r²SCAN+rVV10", "starting_structure": "a measured one from the Crystallography Open Database"}, "ground_state": {"method": "r²SCAN+rVV10", "program": "dft", "energy_above_hull_meV_per_atom": 0, "magnetic_order": "none"}, "notes_on_the_results": {"notes": ["The remaining notes are on the crystal's structure and ground state.", "An estimate puts this formula's other structure higher. It rests on a stored DFT result in the DFT code's r²SCAN, shifted by a fit to the scale of the DFT code's r²SCAN+rVV10. Only the shift depends on a structure that a learned potential relaxed.", "At its size, the gap in r²SCAN+rVV10 is typically 20 to 40% too narrow, by our tests, and can be under half the real one."]}, "run_times": {"this_property": ["r²SCAN+rVV10 single point with band energies (8 atoms, 100 k-points, bands at 40 k-points): 12 s on 4 vCPUs (AMD EPYC).", "r²SCAN+rVV10 single point with band energies, 5 runs (8 atoms, 100 k-points): from 10 s (bands at 116 k-points) to 15 s (bands at 320 k-points) on 16 vCPUs (AMD EPYC), summing to 58 s.", "BoltzTraP2, band interpolation and Boltzmann transport (8 atoms, 5 bands, 615 irreducible k-points): 14 s on 4 vCPUs (Intel Xeon).", "Together these used 17 vCPU-minutes."]}}